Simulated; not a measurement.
{"material": "amorphous SiO₂/largely crystalline HfO₂ with an oxide layer of 75% Mo and 25% Ge", "family": "dipole layers between amorphous silica and largely crystalline hafnia", "design": {"dopant": "Ge", "codopant": "Mo", "share": 75}, "added_cations_1e14_per_cm2": {"Ge": 1.81, "Mo": 5.44}, "method": "Learned potentials made this structure. NEP89 quenched the two films, and PET-MAD relaxed them, and then, with every mass set to 25 u, melted the middle of the stack at 5000 K, held it at 3200 K for 4.5 ps, cooled it to 1400 K in 9 ps and then to 100 K, and relaxed it. r²SCAN at 500 eV (PAW, Γ point, dipole correction) then relaxed it for up to 12 steps, towards 0.12 eV/Å. Atoms tagged 0 stayed where the potentials put them, and those tagged 2 moved as one body. The undoped stacks' and crystalline oxides' values were calculated beforehand in the DFT code, with the same PAW files. A threshold shift is the vacuum step of a blank, which is the same stack with a layer of HfO₂, less this stack's.", "check_against_measurements": "This method missed its check: for six elements, differences between mean shifts were 0.32 V off, where 0.25 was allowed and predicting no change gives 0.44. That supports a large change's direction, and not its size. The other quantities are unchecked. No measured shift was compared for Ge. No measured shift was compared for Mo.", "limits": "There is no silicon channel, gate metal or fixed charge, and the layer was put at the interface by hand. The potentials have no explicit long-range electrostatics. PET-MAD's energies favour large dipoles more than r²SCAN's do, so it probably exaggerates differences between layers. The slab's free faces can set its gap. The melt's height is fixed by an assumed volume for each oxide, which the added thickness mostly repeats.", "note": "This is one small glass. Its step scatters from glass to glass by 0.6 to 1.2 V, depending on the layer, so only the mean of many is a prediction. A state's shares are as the DFT code divides it among the atoms, and another division would give other shares.", "zero_of_the_shifts": "The blank only adds HfO₂ to HfO₂, which should shift nothing, yet its vacuum step lies 0.26 ± 0.05 V from that of the stack with no layer, for an unknown cause. So the zero of these shifts is unsure by about that much, and those from the blank were mostly more negative than the measured ones. This layer's mean shift is negative from the blank and positive from the stack with no layer, so the calculation doesn't show which way it moves a threshold.", "threshold_shift_of_all_cells_V": {"mean": -0.179, "standard_error": 0.084, "cells": 123, "mean_from_the_stack_with_no_layer": 0.086}, "r2SCAN": {"vacuum_step_hafnia_less_silica_eV": -2.352, "slab_gap_eV": 1.142, "highest_filled_state_shares": {"O": 0.95, "Si": 0.04, "Hf": 0.0, "Mo": 0.0, "Ge": 0.0}, "lowest_empty_state_shares": {"O": 0.35, "Si": 0.0, "Hf": 0.03, "Mo": 0.62, "Ge": 0.0}, "threshold_shift_V": 1.436, "largest_force_left_eV_per_angstrom": 0.861, "dopants": {"Ge": {"effective_coordination_number": 4.82, "oxygen_bond_angstrom": 1.828, "share_of_its_oxygens_on_Si": 0.8, "share_of_its_oxygens_on_Hf": 0.2}, "Mo": {"effective_coordination_number": 4.48, "oxygen_bond_angstrom": 1.824, "share_of_its_oxygens_on_Si": 0.15, "share_of_its_oxygens_on_Hf": 0.63}}, "Si_O_Si_bridges": 42, "oxygens_on_one_Si": 12, "O_O_bonds": 0}, "structure_from_the_learned_potentials": {"cell_angstrom": [10.5, 10.5, 31.0], "elements": "O O O O O O O O O O Si O O Si O Si O Si Si Si O O Si O Si Si O O O O O O O O O Si Si Si Si O O O O Si Si Si Si O O O O O O Si O Si Si Si O Si Si O O O Si O O O O O O O O O Hf O O Hf O O O O Hf Hf O Hf Hf O O O O O O O Hf Hf Hf O O O Hf O O O O Hf O O O O O Hf Hf O O O O Hf O O O Hf Hf O O Hf Hf O O O Hf O Hf O O Hf Hf O Hf O Hf O O O Mo O O Mo O O O O O Mo O O O O O Mo O O O O Ge O Ge O O Mo O Mo O O", "tags": "111111010110011001101100110001111110100000001100101011010100010101000000212212122222111121121111122112211112221212222211212122112222211111212211111111111111111111111111111111", "positions_angstrom": [[0.184, 7.506, 13.814], [0.333, 10.444, 11.118], [8.347, 9.882, 10.312], [10.273, 2.318, 13.87], [10.113, 3.934, 10.69], [2.211, 9.122, 13.822], [4.453, 9.65, 7.066], [8.712, 0.966, 12.366], [8.537, 1.467, 6.618], [2.164, 4.498, 11.192], [0.712, 8.992, 14.429], [7.376, 3.233, 5.305], [0.946, 4.693, 7.306], [3.257, 5.436, 11.855], [5.434, 0.04, 10.798], [6.876, 3.673, 9.228], [5.668, 2.308, 6.83], [5.572, 9.239, 11.771], [1.122, 3.331, 10.753], [7.638, 4.477, 6.346], [7.622, 4.662, 10.29], [6.946, 2.118, 9.754], [7.037, 1.801, 6.09], [3.736, 7.984, 9.125], [10.192, 3.724, 14.503], [9.914, 10.128, 9.847], [4.227, 7.091, 6.718], [0.634, 2.072, 6.898], [2.06, 8.692, 7.2], [9.195, 8.766, 12.322], [5.207, 4.325, 16.732], [4.368, 5.808, 10.746], [6.851, 9.613, 12.654], [1.207, 2.157, 11.823], [8.128, 6.85, 13.642], [10.15, 5.696, 7.33], [9.425, 7.288, 12.774], [1.544, 3.213, 7.636], [5.978, 0.838, 9.477], [6.539, 0.26, 5.713], [0.088, 8.867, 9.032], [5.784, 6.479, 8.695], [7.687, 3.846, 7.844], [4.573, 2.698, 7.956], [3.157, 7.93, 13.375], [4.877, 7.064, 9.873], [0.469, 8.68, 7.45], [9.09, 5.178, 6.205], [5.818, 7.981, 10.789], [5.279, 3.87, 8.87], [4.464, 8.709, 12.835], [10.352, 9.984, 6.674], [2.617, 6.887, 12.245], [8.247, 9.994, 11.941], [9.738, 0.863, 8.805], [7.838, 5.701, 14.69], [5.798, 6.813, 7.088], [9.184, 5.195, 10.326], [4.536, 1.378, 8.911], [9.944, 0.983, 7.204], [3.575, 8.362, 7.536], [3.168, 6.904, 14.7], [6.461, 5.6, 6.259], [0.877, 4.735, 13.984], [6.073, 9.755, 6.929], [3.928, 4.742, 13.205], [9.519, 5.755, 8.823], [6.605, 8.215, 6.777], [3.15, 3.108, 7.295], [6.627, 10.364, 8.345], [1.504, 2.949, 9.223], [10.481, 7.232, 6.933], [4.632, 1.478, 23.878], [2.908, 5.378, 21.982], [1.13, 8.199, 25.268], [1.127, 9.452, 23.685], [8.31, 2.523, 20.119], [6.379, 5.614, 24.167], [0.05, 10.351, 13.944], [1.132, 6.727, 23.88], [6.378, 4.239, 25.638], [8.126, 9.454, 23.685], [9.879, 5.616, 24.168], [4.632, 2.947, 25.269], [3.808, 3.215, 19.637], [1.196, 9.232, 21.525], [1.28, 7.6, 17.515], [4.462, 8.089, 19.811], [8.129, 6.73, 23.878], [5.456, 9.822, 16.964], [9.91, 8.12, 21.724], [1.133, 4.201, 23.688], [6.362, 5.305, 21.998], [6.563, 0.082, 22.083], [4.532, 3.963, 21.491], [1.142, 4.062, 21.634], [9.879, 6.646, 20.349], [2.881, 1.799, 25.695], [2.879, 4.24, 25.646], [2.824, 2.856, 21.93], [2.757, 1.507, 20.345], [9.875, 1.801, 25.695], [2.881, 7.051, 25.695], [0.948, 6.069, 16.366], [4.673, 5.483, 20.022], [3.638, 4.397, 17.977], [0.953, 0.24, 20.142], [6.379, 9.491, 25.643], [8.13, 1.482, 23.869], [4.63, 6.729, 23.876], [2.793, 0.114, 21.952], [9.877, 0.365, 24.168], [2.878, 6.684, 20.328], [6.378, 7.048, 25.694], [9.879, 7.05, 25.694], [4.636, 9.454, 23.683], [4.627, 4.202, 23.687], [2.879, 0.365, 24.168], [10.002, 1.545, 18.468], [2.78, 6.14, 18.297], [1.129, 1.477, 23.885], [4.734, 9.498, 21.501], [4.631, 8.198, 25.267], [9.846, 0.179, 21.991], [2.88, 9.492, 25.636], [8.13, 2.949, 25.264], [6.371, 6.664, 20.318], [8.313, 0.208, 20.081], [8.13, 4.206, 23.682], [6.384, 1.798, 25.692], [8.129, 8.199, 25.269], [9.878, 4.242, 25.639], [6.382, 0.362, 24.167], [6.169, 1.902, 18.6], [5.928, 9.947, 19.674], [8.054, 4.029, 21.566], [8.071, 9.231, 21.523], [4.72, 1.072, 20.853], [1.13, 2.95, 25.272], [2.907, 8.152, 21.751], [2.88, 5.612, 24.172], [9.874, 9.492, 25.64], [9.828, 5.301, 22.024], [9.857, 2.729, 21.918], [8.069, 7.399, 17.669], [9.832, 7.002, 18.249], [3.134, 8.518, 17.449], [6.533, 1.277, 20.098], [1.209, 0.971, 16.298], [8.743, 4.425, 14.382], [6.274, 5.316, 14.527], [0.696, 8.772, 16.047], [9.492, 6.297, 11.487], [0.621, 2.231, 17.214], [8.056, 8.955, 17.093], [6.3, 2.871, 21.341], [6.324, 8.075, 21.747], [3.03, 4.444, 15.755], [10.291, 3.46, 16.158], [9.888, 1.474, 20.523], [8.114, 5.421, 20.1], [1.224, 7.962, 19.757], [5.149, 2.674, 14.578], [3.445, 0.373, 18.72], [1.927, 5.661, 15.025], [2.074, 3.075, 17.81], [10.49, 1.052, 12.586], [8.103, 6.273, 16.207], [0.95, 2.655, 20.162], [4.432, 9.456, 18.237], [1.081, 5.476, 20.208], [4.798, 4.267, 14.879], [6.417, 6.951, 18.232], [8.118, 7.9, 19.877]]}, "structure_after_r2SCAN": {"cell_angstrom": [10.5, 10.5, 31.0], "elements": "O O O O O O O O O O Si O O Si O Si O Si Si Si O O Si O Si Si O O O O O O O O O Si Si Si Si O O O O Si Si Si Si O O O O O O Si O Si Si Si O Si Si O O O Si O O O O O O O O O Hf O O Hf O O O O Hf Hf O Hf Hf O O O O O O O Hf Hf Hf O O O Hf O O O O Hf O O O O O Hf Hf O O O O Hf O O O Hf Hf O O Hf Hf O O O Hf O Hf O O Hf Hf O Hf O Hf O O O Mo O O Mo O O O O O Mo O O O O O Mo O O O O Ge O Ge O O Mo O Mo O O", "tags": "111111010110011001101100110001111110100000001100101011010100010101000000212212122222111121121111122112211112221212222211212122112222211111212211111111111111111111111111111111", "positions_angstrom": [[0.338, 7.569, 13.859], [0.299, 10.539, 11.107], [8.413, 9.662, 10.319], [9.842, 2.605, 13.62], [9.998, 3.897, 10.636], [2.157, 9.361, 13.559], [4.453, 9.65, 7.066], [8.605, 0.926, 12.248], [8.537, 1.467, 6.618], [1.915, 4.695, 11.139], [0.711, 9.274, 14.252], [7.376, 3.233, 5.305], [0.946, 4.693, 7.306], [3.078, 5.604, 11.701], [5.506, 0.028, 10.818], [6.876, 3.673, 9.228], [5.668, 2.308, 6.83], [5.598, 9.214, 11.762], [1.038, 3.392, 10.708], [7.638, 4.477, 6.346], [7.572, 4.706, 10.288], [6.953, 2.117, 9.753], [7.037, 1.801, 6.09], [3.736, 7.984, 9.125], [9.732, 3.892, 14.46], [9.926, 10.123, 9.83], [4.227, 7.091, 6.718], [0.634, 2.072, 6.898], [2.06, 8.692, 7.2], [9.354, 8.79, 12.507], [4.519, 5.258, 16.692], [4.254, 5.784, 10.632], [6.92, 9.432, 12.633], [1.174, 2.284, 11.851], [8.254, 6.844, 13.739], [10.15, 5.696, 7.33], [9.505, 7.243, 12.816], [1.544, 3.213, 7.636], [5.978, 0.838, 9.477], [6.539, 0.26, 5.713], [0.088, 8.867, 9.032], [5.784, 6.479, 8.695], [7.687, 3.846, 7.844], [4.573, 2.698, 7.956], [3.064, 8.098, 13.213], [4.855, 7.052, 9.844], [0.469, 8.68, 7.45], [9.09, 5.178, 6.205], [5.771, 7.915, 10.83], [5.279, 3.87, 8.87], [4.47, 8.785, 12.851], [10.352, 9.984, 6.674], [2.538, 7.111, 12.032], [8.295, 9.888, 11.928], [9.738, 0.863, 8.805], [7.51, 5.856, 14.768], [5.798, 6.813, 7.088], [9.134, 5.211, 10.305], [4.536, 1.378, 8.911], [9.944, 0.983, 7.204], [3.575, 8.362, 7.536], [2.906, 7.083, 14.541], [6.461, 5.6, 6.259], [0.211, 5.116, 13.996], [6.073, 9.755, 6.929], [3.709, 4.952, 13.072], [9.519, 5.755, 8.823], [6.605, 8.215, 6.777], [3.15, 3.108, 7.295], [6.627, 10.364, 8.345], [1.504, 2.949, 9.223], [10.481, 7.232, 6.933], [4.416, 2.699, 23.875], [2.601, 6.525, 22.034], [0.914, 9.42, 25.265], [0.911, 10.674, 23.682], [8.093, 3.714, 20.126], [6.162, 6.835, 24.164], [0.077, 10.676, 13.908], [0.916, 7.948, 23.877], [6.162, 5.46, 25.635], [7.91, 10.676, 23.682], [9.663, 6.837, 24.164], [4.415, 4.168, 25.266], [3.345, 4.574, 19.508], [1.022, 10.428, 21.479], [1.145, 8.307, 17.563], [4.353, 9.187, 19.754], [7.913, 7.951, 23.874], [5.306, 10.738, 17.062], [9.738, 9.376, 21.728], [0.916, 5.422, 23.685], [6.306, 6.563, 22.057], [6.282, 1.332, 22.088], [4.245, 5.058, 21.488], [0.874, 5.238, 21.626], [9.654, 7.871, 20.362], [2.665, 3.02, 25.692], [2.663, 5.461, 25.643], [2.52, 4.004, 21.843], [2.486, 2.756, 20.132], [9.658, 3.022, 25.692], [2.665, 8.272, 25.692], [1.035, 6.461, 16.618], [4.481, 6.728, 20.37], [2.812, 5.278, 17.615], [0.7, 1.446, 20.122], [6.163, 10.712, 25.64], [7.914, 2.704, 23.866], [4.413, 7.95, 23.873], [2.59, 1.318, 21.901], [9.661, 1.586, 24.165], [2.696, 7.765, 20.374], [6.162, 8.269, 25.691], [9.663, 8.272, 25.69], [4.419, 10.675, 23.68], [4.41, 5.423, 23.684], [2.663, 1.586, 24.164], [9.566, 2.477, 18.523], [2.686, 7.145, 18.373], [0.912, 2.698, 23.882], [4.492, 10.796, 21.466], [4.415, 9.42, 25.264], [9.648, 1.409, 22.012], [2.664, 10.713, 25.633], [7.913, 4.17, 25.261], [6.186, 7.845, 20.391], [8.054, 1.407, 20.175], [7.913, 5.428, 23.679], [6.168, 3.019, 25.689], [7.912, 9.42, 25.266], [9.662, 5.463, 25.636], [6.166, 1.583, 24.164], [6.009, 3.083, 18.543], [5.689, 11.218, 19.719], [7.855, 5.252, 21.562], [7.822, 10.404, 21.546], [4.456, 2.471, 20.789], [0.913, 4.171, 25.269], [2.734, 9.346, 21.668], [2.664, 6.833, 24.169], [9.658, 10.713, 25.637], [9.611, 6.554, 22.022], [9.607, 3.952, 21.981], [7.864, 7.879, 17.468], [9.619, 7.863, 18.201], [2.885, 9.48, 17.392], [6.312, 2.516, 20.077], [0.689, 1.069, 16.667], [8.188, 4.398, 14.651], [5.911, 5.808, 14.514], [0.654, 9.052, 15.849], [9.471, 6.317, 11.485], [0.331, 2.565, 17.289], [7.858, 9.271, 16.58], [6.086, 4.138, 21.292], [6.054, 9.327, 21.759], [2.445, 4.764, 15.471], [10.164, 3.672, 16.048], [9.626, 2.654, 20.598], [7.94, 6.564, 20.045], [0.992, 9.076, 19.703], [4.756, 3.218, 14.872], [3.203, 1.261, 18.87], [1.349, 6.158, 14.871], [1.846, 3.347, 17.904], [10.358, 1.237, 12.48], [7.799, 6.48, 16.285], [0.574, 3.855, 20.116], [4.164, 10.386, 18.24], [0.858, 6.628, 20.181], [4.331, 4.811, 14.849], [6.267, 7.84, 18.254], [7.925, 9.054, 19.982]]}, "run_times": ["melt and quench of 2 cells with the learned potential PET-MAD, 64 runs (174 atoms): 3,781 to 7,024 s each on 4 vCPUs (AMD EPYC, Intel Xeon).", "r²SCAN relaxation, 128 runs (174 atoms): 132 to 1,080 s each on 16 vCPUs (AMD EPYC, Intel Xeon).", "HSE06 single point, 3 runs (174 atoms): 662 to 1,084 s each on 16 vCPUs (AMD EPYC, Intel Xeon)."]}